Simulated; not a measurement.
{"formula": "Ca(BF4)F", "space_group": "C2/c", "property": "elastic stiffness", "method": {"name": "r²SCAN, from the stresses under strains of about 1% with the atoms relaxed, at 0 K", "program": "dft", "known_error": "In our tests of r²SCAN on semiconductors and insulators without moments, the bulk modulus was typically 6% from the measured one (167 crystals), and the shear modulus 4%, mostly too high (57)."}, "notes": ["The constants are the independent ones, in Voigt's notation, with x along a and y in the plane of a and b.", "The remaining notes are on the crystal's structure and ground state.", "The gap of a halide in r²SCAN is typically 25 to 35% too narrow, by our tests."], "caution": "Some of these results are doubtful; see the notes after them.", "structure": {"cell": {"a": 8.116, "b": 7.538, "c": 7.987, "beta": 118.88}, "sites": [["Ca", "4c", 0.25, 0.25, 0], ["B", "4e", 0, 0.1432, 0.25], ["F", "4e", 0, 0.6657, 0.25], ["F", "8f", 0.0906, 0.249, 0.1761], ["F", "8f", 0.1332, 0.0354, 0.3967]], "relaxed_in": "r²SCAN", "starting_structure": "a calculated one from the Alexandria database"}, "values": {"bulk_modulus_GPa": null, "shear_modulus_GPa": null, "young_modulus_GPa": null, "poisson_ratio": null, "elastically_stable": false, "elastic_constants_GPa": {"C11": 72.9, "C12": 3.7, "C13": 32.3, "C22": 9.3, "C23": 3.3, "C33": 51.5, "C44": -0.7, "C55": 35.4, "C66": 4.7, "C15": -23.0, "C25": -0.1, "C35": 9.7, "C46": -1.1}, "density_g_per_cm3": 2.27}, "ground_state": {"method": "r²SCAN", "program": "dft", "energy_above_hull_meV_per_atom": 74, "magnetic_order": "none"}, "notes_on_the_results": {"notes": ["The crystal is mechanically unstable, and has no moduli: a strain in the proportions ε₄ = 1, ε₆ = 0.2 lowers its energy. That strain's stiffness is so near zero that a small error could reverse this."]}, "run_times": {"this_property": ["r²SCAN relaxation in a fixed cell for the elastic constants, 9 runs (14 atoms, 96 k-points): from 5 s (1 step) to 23 s (6 steps) on 16 vCPUs, summing to 1.9 min."]}}